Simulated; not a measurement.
{"formula": "LaFeO3", "space_group": "Pnma", "property": "relaxed structure and ground state", "method": {"name": "r²SCAN+rVV10", "program": "dft", "in_general": "The crystal is relaxed with density functional theory in a plane-wave PAW code, using r²SCAN+rVV10, with spin. That is r²SCAN, a meta-GGA functional, with the nonlocal rVV10 term for dispersion forces. DFT starts from a learned potential's guess (PET-MAD or PET-OMat) where that lies near the starting structure, and from the starting structure too where the guess goes far. A few collinear magnetic orders are tried wherever a moment survives, and the relaxation keeps the starting symmetry unless such an order lowers it. All this is at 0 K, for perfectly ordered crystals, without zero-point energy, spin–orbit coupling or a Hubbard U."}, "structure": {"cell": {"a": 5.552, "b": 7.826, "c": 5.534}, "sites": [["La", "4c", 0.0311, 0.25, 0.4935], ["Fe", "4a", 0, 0, 0], ["O", "4c", 0.4858, 0.25, 0.5746], ["O", "8d", 0.2164, 0.5397, 0.7172]], "relaxed_in": "r²SCAN+rVV10", "starting_structure": "a measured one from the Crystallography Open Database", "before_relaxation": {"space_group": "Pnma", "cell": {"a": 5.565, "b": 7.852, "c": 5.555}, "sites": [["La", "4c", 0.0289, 0.25, 0.4933], ["Fe", "4a", 0, 0, 0], ["O", "4c", 0.486, 0.25, 0.5741], ["O", "8d", 0.2173, 0.5394, 0.7182]]}}, "values": {"volume_Å3_per_atom": 12.02, "density_g_per_cm3": 6.71, "formation_energy_eV_per_atom": -2.854, "cohesive_energy_eV_per_atom": 6.39, "band_gap_eV": 1.7, "least_direct_gap_eV": 1.7, "magnetic_order": "antiferromagnetic", "net_spin_moment_μB_per_formula_unit": 0.0, "largest_atomic_spin_moment_μB": 3.79}, "measured": ["Measured at 275 K: a = 5.565 Å, b = 7.852 Å and c = 5.555 Å (Dixon et al., Journal of Solid State Chemistry, 2015; COD 1561805). The relaxed volume is 0.9% smaller. In the measured cell, the relaxed fractional coordinates put every atom within 0.02 Å of its measured place."], "notes_on_the_results": {"notes": ["Relaxed LaFeO₃: space group Pnma, 20 atoms in the primitive cell, 12.02 Å³ per atom, 6.71 g/cm³", "Neighbours: La has 9 O at 2.40 to 3.06 Å [1 more O at 3.15 Å]. Fe has 6 O (4 at 2.00 and 2 at 2.01 Å) [FeO₆ octahedron]. O1 has 2 Fe at 2.00 Å (156° apart) and 3 La (1 at 2.40, 1 at 2.56 and 1 at 3.06 Å). O2 has 2 Fe at 2.00 and 2.01 Å (157° apart) and 3 La (1 at 2.44, 1 at 2.65 and 1 at 2.78 Å). The shortest La–Fe distance is 3.26 Å, La–La 3.87 Å and Fe–Fe 3.91 Å.", "Formation energy: −2.854 eV per atom, from double hcp La (space group P6_3/mmc), ferromagnetic bcc Fe (space group Im-3m) and O₂ molecules.", "Magnetism: antiferromagnetic, with no net moment. Spins are opposed in all of the Fe–Fe pairs at 3.92 Å and in none at 5.54 Å. The spins form alternating (110) layers, 2.3 Å apart. The pairs that O bridges at over 140° are Fe–O–Fe at 3.92 Å (156 to 157°), all opposed. The moments within atomic spheres, whose radii are about 0.4 of each atom's shortest bond and so grow with it, are Fe ±3.79 μB.", "This is the lowest state found from 18 collinear starts. On the structure relaxed from parallel spins, rougher runs with fewer k-points give the states these energies in meV per Fe, by the share of Fe–Fe pairs that are opposed: this order (all at 3.93 Å, none at 5.56 Å and none at 5.58 Å), −310; 5/6 at 3.93 Å, 2/5 at 5.56 Å and none at 5.58 Å, −268; 2/3 at 3.93 Å, 2/5 at 5.56 Å and all at 5.58 Å, −222; 2/3 at 3.93 Å, 4/5 at 5.56 Å and none at 5.58 Å, −221; parallel, 0. With each relaxed and with the full k-points, this state lies 320 meV per Fe below parallel spins. The list leaves out further states, from −221 up. In the list, the state at 0 is a metal.", "Band gap (r²SCAN+rVV10): 1.70 eV, direct, at the zone-boundary point k = (0, 0.5, 0.5). The conduction bands are as low at Γ, to within 0.01 eV. Here k is in the reciprocal axes of the conventional cell."]}, "run_times": {"this_calculation": ["r²SCAN+rVV10 single point, 2 runs (20 atoms): 13 s (72 k-points, light settings) and 30 s (36 k-points, spin-polarised) on 4 vCPUs (Intel Xeon).", "r²SCAN+rVV10 single point, 23 runs (spin-polarised): from 6 s (20 atoms, 72 k-points, light settings) to 37 s (20 atoms, 90 k-points, light settings) on 16 vCPUs, summing to 6.1 min.", "r²SCAN+rVV10 relaxation, 2 runs (20 atoms, spin-polarised, 5 steps): 8 s (36 k-points) and 15 s (150 k-points) on 16 vCPUs (AMD EPYC).", "r²SCAN+rVV10 single point with band energies, 4 runs (20 atoms, 150 k-points, spin-polarised): from 10 s (bands at 10 k-points) to 40 s (bands at 64 k-points) on 16 vCPUs, summing to 82 s.", "Together these used 2.1 vCPU-hours."]}}